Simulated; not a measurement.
{"formula": "CsCrOsO6", "space_group": "P312", "property": "altermagnetism and spin splitting", "method": {"name": "r²SCAN", "program": "dft", "known_error": "Its classing of a given order agreed with a second analysis for all 137 antiferromagnets in our tests, so it is as sure as the calculated order and structure."}, "notes": ["These values belong to the calculated collinear order, which may well not be the real one, and another order would have others.", "The values leave out spin–orbit coupling.", "The remaining notes are on the crystal's structure and ground state.", "r²SCAN can choose the wrong magnetic order, or give one to a crystal that really has none."], "caution": "The crystal's structure or ground state is in some doubt; see the notes after the results.", "values": {"is_altermagnet": false, "largest_spin_moment_within_a_sphere_μB": 1.98}, "structure": {"cell": {"a": 5.125, "c": 6.635}, "sites": [["Cs", "1a", 0, 0, 0], ["Cr", "1d", "1/3", "2/3", 0.5], ["Os", "1f", "2/3", "1/3", 0.5], ["O", "6l", 0.3974, 0.0084, 0.6577]], "relaxed_in": "r²SCAN", "starting_structure": "a calculated one from the Alexandria database"}, "ground_state": {"method": "r²SCAN", "program": "dft", "energy_above_hull_meV_per_atom": 108, "magnetic_order": "antiferromagnetic", "kind_of_order_is_decided_in_this_method": false}, "notes_on_the_results": {"notes": ["In the calculated order, spins are opposed in 2/3 of the Cr–Cr pairs at 5.12 Å and in half at 6.64 Å. The real crystal's pattern can be another.", "It isn't an altermagnet, since a translation takes one spin's atoms to the other's, which makes the two spins' bands the same at every k-point. None of the orders that were searched is one.", "The remaining notes are on the crystal's structure and ground state.", "The magnetic order is undecided, since the states that were compared may fill their orbitals differently.", "In its magnetic order, a distortion shifts atoms by up to 0.02 Å, which is averaged out in the structure that is given.", "The ground state's band edges weren't searched for again with spin–orbit coupling, so its gap with that may be too wide.", "Without a U, the gap in r²SCAN of a compound with moments on an open d shell can be several times too narrow."]}}